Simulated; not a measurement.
{"formula": "CsBiF6", "space_group": "R-3", "property": "point defect", "of": {"defect": "F vacancy"}, "method": {"name": "r²SCAN supercell at one k-point, searched from several starting structures in PBEsol, corrected for its size, and set against HSE06's band edges", "program": "VASP 6.6.1, with our DFT code for the band edges and the permittivity, and pydefect 0.10.1 for the correction", "known_error": "Seven anion vacancies' levels were 0.6 eV from measured ones on average; formation energies were 0.5 eV off for Schottky and Frenkel pairs, nearly all in halides, and a like calculation of neutral oxygen vacancies was 0.8 eV off."}, "notes": ["Charges from +1 to −1 were calculated, in a supercell of 48 atoms whose images lie 9.6 Å apart. There, at one mean-value k-point, away from Γ, VASP relaxed five defect structures with PBEsol, and then, with r²SCAN, the best at each charge that the defect held. A relaxation stops, often at its first step in the second functional, once it is predicted to gain under 4 meV more in the first or 8 meV in the second, and that gain is counted. One that runs out of steps may have up to 50 meV left. The size correction (after Kumagai and Oba) uses a static permittivity of 5.0 to 5.3 by axis.", "The remaining notes are on the crystal's structure and ground state.", "The gap of a halide in r²SCAN is typically 25 to 35% too narrow, by our tests."], "caution": "Some of these results are doubtful; see the notes after them.", "values": {"host_band_gap_eV": 5.4, "stable_charges": [1, 0, -1], "transition_levels": [{"charges": "+1/0", "above_valence_band_eV": 2.91, "below_conduction_band_eV": 2.49}, {"charges": "0/-1", "above_valence_band_eV": 4.5, "below_conduction_band_eV": 0.9}], "formation_energy_with_fermi_level_at_valence_band_top_eV": {"+1": -1.71, "0": 1.21, "-1": 5.71}, "formation_energy_with_fermi_level_in_mid_gap_eV": 0.99, "growth_for_these_energies": {"favours_the_defect": "most", "chemical_potentials_from_elements_at_0_K_eV": {"F": -1.32}, "in_equilibrium_with": ["solid Cs₃BiF₈ from Alexandria", "solid CsBi₃F₁₀ from Alexandria"]}, "opposite_growth": {"chemical_potentials_from_elements_at_0_K_eV": {"F": -1.09}, "in_equilibrium_with": ["F₂ gas at 1000 K and 1 bar"], "adds_to_formation_energy_eV": 0.23}, "unpaired_electrons": {"+1": 0, "0": 1, "-1": 0}, "capture_of_a_carrier": {"charge_before": 0, "captures": "hole", "zero_phonon_line_eV": 2.91, "relaxation_energy_eV": 1.36, "mean_phonon_energy_meV": 41, "huang_rhys_factor": null, "classical_barrier_to_nonradiative_capture_eV": 0.44, "emission_peak_if_radiative_eV": 1.55, "emission_width_at_300_K_eV": 0.68}}, "structure": {"cell": {"a": 7.975, "c": 8.173}, "sites": [["Cs", "3a", 0, 0, 0], ["Bi", "3b", 0, 0, 0.5], ["F", "18f", 0.0503, 0.2229, 0.6456]], "relaxed_in": "r²SCAN", "starting_structure": "a measured one from the Crystallography Open Database"}, "ground_state": {"method": "r²SCAN", "program": "our DFT code", "energy_above_hull_meV_per_atom": 0, "magnetic_order": "none"}, "notes_on_the_results": {"notes": ["Aligned by the mean electrostatic potential, HSE06's valence-band top lies 1.10 eV below r²SCAN's, and its conduction-band bottom 0.41 eV above r²SCAN's, whose gap is 3.89 eV with the supercell's settings. These values leave out spin–orbit coupling, which widens the ground state's gap by 0.02 eV. Unless it is said below, a deep level stays put while those edges move, so its depth changes by that edge's shift.", "At a charge of +1, its nearest Bi (at first 2.01 Å away) moves about 0.35 Å outwards. At a charge of 0, with one unpaired electron and 96% of the atoms' spin on one Bi and four F, its nearest Bi (at first 2.01 Å away) moves about 0.05 Å inwards. At a charge of −1, its nearest Bi (at first 2.01 Å away) moves about 0.35 Å inwards.", "At a charge of 0 the defect can capture a hole from the valence-band top, which frees 2.91 eV. The atoms then move, by 10.9 amu^½ Å in mass-weighted distance, and give 1.36 eV to phonons, so the emission peaks at 1.55 eV. Of that relaxation, 0.44 eV is the correction for the cell's size, mostly for the ions' polarisation beyond it. The motion and its forces are only those within the cell. By the forces that set off that motion, the phonons' mean energy is 41 meV, and so the Huang–Rhys factor is 33. That makes the band 0.55 eV wide at half its height in the cold, and 0.68 eV at 300 K. The two states' parabolas cross 0.44 eV up, which is the classical barrier to capture without light. Any error in HSE06's gap passes into these energies. Stiff modes rule the phonons' mean energy, and far softer ones the atoms' motion, so that Huang–Rhys factor can't be trusted. The hole is taken from its band's edge, though by this method it first traps itself in this crystal, by 1.51 eV, which would lower the zero-phonon line by as much. In our tests in GaN, this method's emission peaks were 0.15 to 0.9 eV too low.", "F₂ is taken as no richer than at 1000 K and 1 bar, and all else is at 0 K. With the Fermi level less than 1.71 eV above the valence-band top its energy is below zero, so it would form until it had pushed the Fermi level back.", "By this method, the last electron at a charge of −1 is bound hardly more deeply, if at all, than one that traps itself in the perfect crystal, which gains 1.08 eV with its self-interaction avoided. So it may belong or pass to the host, and that charge may not be stable. In such a compound of Bi, HSE06's gap may be too wide as well as too narrow, and the levels' depths err with it. The edges' error also passes into the formation energies of charged states, and of those with a shallow or localised carrier."]}, "run_times": {"this_property": ["Our DFT code, r²SCAN single point (8 atoms, 81 k-points): 3 s on 4 vCPUs (AMD EPYC 9R45).", "Our DFT code, HSE06 single point with band energies (8 atoms, 54 k-points, bands at 1 k-point): 17 s on 16 vCPUs (Intel Xeon).", "Our DFT code, r²SCAN single point with band energies (8 atoms, 128 k-points, bands at 4 k-points): 7 s on 4 vCPUs (Intel Xeon).", "Our DFT code, r²SCAN DFPT Γ-point phonons, permittivity and Born charges with their ground state (8 atoms, 81 k-points, further k-points of its own for the field's response): 14 s on 16 vCPUs (AMD EPYC).", "pydefect, finite-size charge corrections, 6 runs: 2 to 4 s each on 4 vCPUs (Intel Xeon), summing to 16 s.", "Its runs, timed or not, include those on the perfect crystal, and any on an element, but not those behind its hull of competing phases."]}}